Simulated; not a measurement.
{"formula": "Y3GaS6", "space_group": "Cmc2_1", "property": "point defect", "of": {"defect": "S vacancy", "site": ["S", "8b", 0.1626, 0.03, 0.2928]}, "method": {"name": "HSE06 supercell at one k-point, with the atoms held where r²SCAN left them after a search in PBEsol, and corrected for its size", "program": "VASP 6.6.1, with our DFT code for the band gap and the permittivities, and pydefect 0.10.1 for the correction", "known_error": "Seven anion vacancies' levels were 0.5 eV from measured ones on average."}, "notes": ["The remaining notes are on the crystal's structure and ground state.", "The gap in r²SCAN is typically 20 to 30% too narrow, by our tests."], "caution": "Some of these results are doubtful; see the notes after them.", "structure": {"cell": {"a": 10.694, "b": 13.287, "c": 6.451}, "sites": [["Y", "4a", 0, 0.0984, 0], ["Y", "8b", 0.185, 0.4002, 0.0875], ["Ga", "4a", 0, 0.2996, 0.6251], ["S", "4a", 0, 0.2832, 0.2758], ["S", "4a", 0, 0.459, 0.7691], ["S", "8b", 0.1626, 0.03, 0.2928], ["S", "8b", 0.1647, 0.2331, 0.8025]], "relaxed_in": "r²SCAN", "starting_structure": "a calculated one from the Materials Project"}, "values": {"host_band_gap_eV": 3.1, "stable_charges": [2, 1, 0], "further_charges_may_be_stable": true, "transition_levels": [{"charges": "+2/+1", "above_valence_band_eV": 2.5, "below_conduction_band_eV": 0.59}, {"charges": "+1/0", "above_valence_band_eV": 2.84, "below_conduction_band_eV": 0.25}]}, "ground_state": {"method": "r²SCAN", "program": "our DFT code", "energy_above_hull_meV_per_atom": 0, "magnetic_order": "none"}, "notes_on_the_results": {"notes": ["Charges from +2 to 0 were calculated, in a supercell of 60 atoms whose images lie 10.7 Å apart. There, at one mean-value k-point, away from Γ, VASP relaxed seven defect structures with PBEsol, and then, with r²SCAN, the best at each charge that the defect held. A relaxation stops, often at its first step in the second functional, once it is predicted to gain under 4 meV more in the first or 8 meV in the second, and that gain is counted. One that runs out of steps may have up to 50 meV left. The size correction (after Kumagai and Oba) uses a static permittivity of 12.3 to 13.3 by axis. Of three sites it is on the one that is lowest at a charge of +2, by 0.76 and 0.99 eV in PBEsol. Its other charges were started only there, and on another site its levels may differ. Of the four sites that S has, only three were calculated.", "VASP then ran HSE06 on three of the defect's structures and on the perfect cell, with the atoms held. Those are the states that were stable in r²SCAN or might become so, and the hybrid hasn't tested any other charge. The valence-band top is the perfect cell's highest level, moved by r²SCAN's step from its k-point to the true top, and the gap of 3.1 eV is HSE06's by our DFT code.", "As the Fermi level rises through the gap, the defect's charge goes from +2 to +1, then 0. (+2/+1) lies 2.50 eV above the valence-band top and 0.59 eV below the conduction-band bottom. (+1/0) lies 2.84 eV above the valence-band top and 0.25 eV below the conduction-band bottom. No negative state was found to be stable in the gap.", "Counting from the valence-band top, the study from r²SCAN's energies, in the same gap, has (+2/+1) at 2.45 eV; (+1/0) at 2.81 eV.", "At a charge of +2, its 4 nearest Y (at first 2.67 to 2.78 Å away) move about 0.3 Å outwards. At a charge of +1, with one unpaired electron and 60% of the atoms' spin on two Y, its 4 nearest Y (at first 2.67 to 2.78 Å away) move about 0.15 Å outwards. At a charge of 0, its 4 nearest Y (at first 2.67 to 2.78 Å away) move by under 0.05 Å on average.", "No run was made at a negative charge, since the search stops where PBEsol shows no level of the defect's own for more electrons, so such a state isn't ruled out.", "The study in r²SCAN has these doubts, which the hybrid hasn't tested. With the Fermi level at the conduction-band bottom, Ga on S's site and a distant vacancy of Ga together cost 1.6 eV less, so there this vacancy may turn into such a pair.", "HSE06 often makes so wide a gap too narrow, by a few tenths of an eV or, in the widest, by over 2 eV, so levels may lie further from one edge or both than is given, and one just inside the true gap may be missed."]}, "run_times": {"this_property": ["Our DFT code, r²SCAN single point (20 atoms, 24 k-points): 18 s on 4 vCPUs (AMD EPYC).", "Our DFT code, HSE06 single point with band energies (20 atoms, 36 k-points, bands at 3 k-points): 2.4 min on 32 vCPUs (AMD EPYC).", "Our DFT code, r²SCAN single point with band energies (20 atoms, 54 k-points, bands at 4 k-points): 39 s on 4 vCPUs (AMD EPYC).", "Our DFT code, r²SCAN DFPT Γ-point phonons, permittivity and Born charges with their ground state (20 atoms, 48 k-points, further k-points of its own for the field's response): 91 s on 16 vCPUs (AMD EPYC).", "pydefect, finite-size charge corrections, 9 runs: 2 to 3 s each on 4 vCPUs, summing to 20 s.", "Its runs, timed or not, include those on the perfect crystal, and the semilocal search for the defect's structures."]}}